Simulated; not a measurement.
{"what": "The least recoil energy that knocks Cl off a surface, as in sputtering and in the ion step of plasma atomic layer etching", "surface": "Si₀.₅Ge₀.₅(100)-(2×1), with one H on each dimer atom, then modified (H replaced by Cl: 1 in the cell, or 0.8 per nm²)", "kick": "It's given to the Cl atom, along the outward normal.", "series": "Other records change the material, its ending, the modifier, its coverage, the kicked atoms or the angle.", "method": "Born–Oppenheimer molecular dynamics in plane-wave PAW DFT, with r²SCAN in VASP, a cutoff of 400 eV and no dipole correction. It has a shifted 2×2 mesh, Gaussian smearing of 0.08 eV, whose free energy it follows, and the PAW files Cl, Ge, H and Si.", "search": "The kicked atoms are given one common velocity, and the rest start still, at 0 K. Velocity Verlet moves them on VASP's forces, with no thermostat and a time step that keeps each move under about 0.1 Å. As bonds stretch, the electrons are solved again from spin-polarised starts, and a lower state is taken. A trial near the threshold then goes back to about where that state became the lower. The energy that it still gains is added to the outward motion of the kicked atoms and their ligands. A trial ends once the leading atom has turned back, or has come clear, with whatever it carries, by 2.5 Å more than the covalent radii's sum and at least 4 Å, or by 0.8 Å less once it's over the whole slab and pulled by under 0.2 eV/Å. One that does neither in 1.6 ps or 700 steps, or that nears the slab's next image, counts as not leaving. One that is clear counts as leaving if it has energy to spare. That is its kinetic energy along the normal, less the binding that remains and the numerical drift of the total energy, of which a hot molecule, or one with atoms that weren't kicked, is charged only its rise's share. The binding comes from the slab and the fragment calculated apart, each neutral and as it stands. Kicks are tried until one that takes it off and one that doesn't lie within 6%. That assumes that a stronger kick never does less, which can fail where the atom runs into others or can take them with it. Where that seemed likely, a weaker kick was tried too.", "limits": "This is one site and one direction, and counts only the first flight. What leaves is taken to be neutral, and the electrons stay in their lowest state that was found. Their total spin is free to change, which a real flight may be too quick for, and would then cost more. There are no vibrations, which would spread the threshold, and no spin–orbit coupling, which would lower it for a heavy open-shell atom. It isn't the ion energy at which sputtering begins, since an ion passes on only part of its energy, and that has to be turned outwards.", "check_against_measurements": "Three thresholds in r²SCAN were checked against electron-beam damage. A threshold's largest part is the energy to free an atom, which was checked by 24 elements' cohesive energies, without zero-point or spin–orbit terms. In r²SCAN those are a mean of 0.36 eV (6%) off, and the differences between elements 0.51 eV (25%), of which 94% have the right sign. The three thresholds meet the marks that were set beforehand, and those differences miss theirs, of 20%. Neither check has a surface of this sort, so it's unchecked.", "slab": "ClGe₂₈H₂₃Si₂₈, over 122 Å². The slab was cut from the bulk crystal, with 7 atomic layers and an H-capped back. The lowest 2 layers and their H are held. Of the surface before its modification: The alloy is one random arrangement, with each layer half Ge and every dimer Si–Ge, whereas Ge gathers at a real face. The modified layer is the lowest, in r²SCAN+rVV10 in our DFT code, of those that learned potentials proposed after 5,357 trial structures. A plasma leaves a layer that is less ordered, and often thicker. Its lattice is r²SCAN+rVV10's, from our DFT code. Its free atoms were relaxed in r²SCAN in VASP, to a largest force of 0.03 eV/Å.", "threshold_in_r²SCAN": {"eV": 4.87, "between_eV": [4.718, 4.978], "found": "where the spare energy vanishes, by interpolation", "the_Cl_leaves_just_above_it_as": "Cl", "ratio_to_the_frozen_removal_energy": 1.17}, "the_kicked_atoms": {"about": "In r²SCAN, before the kick. Bonds are judged by distance, up to 1.25 times the covalent radii's sum, but none is counted between a compound's cations, and only one for an H on a non-metal. Bader's charges scatter by about 0.1 e between like atoms, and divide a bond between the host's own atoms unreliably.", "kicked_mass_Da": 35.5, "depth_of_the_Cl_under_the_highest_atom_Å": 0.0, "bonds_to_the_rest_Å": {"Cl–Si": [2.08]}, "Bader_charges_e": {"the_kicked_Cl": -0.76, "mean_of_the_atoms_that_hold_it": {"Si": 0.93}}, "the_slab's_gap_on_these_k_points_eV": 1.69}, "frozen_removal_energy": {"about": "The energy to take the kicked atoms far away with every atom frozen, theirs and the slab's, as single points on the r²SCAN structure. The slab and the free atoms are each neutral, and each the lowest that a few starting spins led to. The other methods start from r²SCAN's electronic states, and only rVV10 has long-range dispersion. Nothing relaxes, so it's more than a desorption energy.", "eV": {"r²SCAN": 4.16, "r²SCAN+rVV10": 4.25, "PBEsol": 4.43, "RPBE": 3.94, "HSE06": 4.18}, "the_methods": "agree that it costs energy", "spread_eV": 0.5, "spread_%_of_r²SCAN's": 11.9, "moments_in_r²SCAN_μB": {"free Cl": 1, "the slab that is left": 1.0}}, "trials_in_r²SCAN": [{"kick_eV": 4.718, "outcome": "Cl comes clear, but would fall back", "after_fs": 109, "steps_calculated": 51, "highest_rise_Å": 2.86, "kinetic_energy_along_the_normal_eV": 0.34, "binding_that_remains_eV": 0.51, "spare_eV": -0.21, "gained_by_changes_of_spin_state_eV": 0.02, "drift_of_the_total_energy_%_of_the_kick": 0.8}, {"kick_eV": 4.978, "outcome": "Cl leaves", "after_fs": 97, "steps_calculated": 46, "highest_rise_Å": 2.93, "kinetic_energy_along_the_normal_eV": 0.64, "binding_that_remains_eV": 0.46, "spare_eV": 0.15, "gained_by_changes_of_spin_state_eV": 0.01, "drift_of_the_total_energy_%_of_the_kick": 0.6}, {"kick_eV": 6.13, "outcome": "Cl leaves", "after_fs": 72, "steps_calculated": 40, "highest_rise_Å": 2.98, "kinetic_energy_along_the_normal_eV": 1.97, "binding_that_remains_eV": 0.42, "spare_eV": 1.5, "gained_by_changes_of_spin_state_eV": 0.04, "drift_of_the_total_energy_%_of_the_kick": 0.6}], "the_slowest_flight_that_left": {"about": "In r²SCAN, after the kick of 4.978 eV. The rise, the kinetic energy and the pull are along the normal, for the centre of mass of the kicked atoms with any ligands that hung on them, less any that have broken away. Their moment is that within the PAW spheres, which hold only part of it.", "columns": ["fs", "rise_Å", "kinetic_energy_eV", "the_cell's_potential_energy_eV", "pull_back_eV_per_Å", "moment_μB"], "rows": [[10.2, 0.51, 4.08, 0.87, 2.48, 0.0], [22.52, 1.04, 2.81, 2.0, 2.22, 0.0], [35.72, 1.51, 1.88, 2.87, 1.78, 0.0], [53.32, 2.0, 1.14, 3.66, 1.11, 0.3], [77.52, 2.54, 0.76, 3.88, 0.41, 0.43]], "hardest_pull_eV_per_Å": 2.5, "at_a_rise_of_Å": 0.6, "as_Cl_comes_clear": {"angle_from_the_normal_deg": 18, "kinetic_energy_of_its_sideways_motion_eV": 0.07, "kinetic_energy_of_the_slab_eV": 0.34, "largest_move_of_an_atom_of_the_slab_Å": 0.24}}, "least_energy_of_a_particle_that_could_give_the_kick": {"about": "By the kinematics of one elastic head-on collision, from the r²SCAN threshold. They hold only for one direct hit from behind the atom, as by an electron that has crossed a thin foil, and aren't thresholds for a plasma's ions.", "an_ion_eV": {"He": 13.4, "Ne": 5.27, "Ar": 4.89, "Kr": 5.83, "Xe": 7.27}, "an_electron_keV": 73.4}, "tests_of_the_method": {"The frozen removal energy in r²SCAN on a Γ-centred 3×3 mesh": {"eV": 4.16, "difference_eV": 0.0, "difference_%": 0.0}}, "structure": {"about": "In Å, with atoms counted from 0.", "cell": [[11.067, 0.0, 0.0], [0.0, 11.067, 0.0], [0.0, 0.0, 25.0]], "symbols": ["Si", "Si", "Ge", "Si", "Ge", "Si", "Ge", "Ge", "Ge", "Si", "Ge", "Si", "Si", "Si", "Ge", "Ge", "H", "H", "H", "H", "H", "H", "H", "H", "H", "H", "H", "H", "H", "H", "H", "H", "Si", "Ge", "Ge", "Si", "Ge", "Si", "Si", "Ge", "Si", "Ge", "Si", "Ge", "Si", "Ge", "Ge", "Si", "Ge", "Si", "Si", "Ge", "Si", "Ge", "Ge", "Si", "Ge", "Si", "Si", "Ge", "Ge", "Ge", "Si", "Si", "Si", "Ge", "Si", "Ge", "Si", "Ge", "Si", "Ge", "H", "H", "H", "H", "H", "H", "H", "Cl"], "positions": [[8.3, 5.533, 2.959], [0.0, 8.3, 2.959], [8.3, 0.0, 2.959], [0.0, 2.767, 2.959], [2.767, 5.533, 2.959], [5.533, 8.3, 2.959], [2.767, 0.0, 2.959], [5.533, 2.767, 2.959], [9.683, 4.15, 4.343], [1.383, 6.917, 4.343], [9.683, 9.683, 4.343], [1.383, 1.383, 4.343], [4.15, 4.15, 4.343], [6.917, 6.917, 4.343], [4.15, 9.683, 4.343], [6.917, 1.383, 4.343], [7.483, 4.721, 2.046], [9.133, 6.326, 2.044], [0.831, 9.102, 2.049], [10.237, 7.505, 2.044], [7.467, 10.225, 2.018], [9.121, 0.841, 2.006], [10.257, 1.954, 2.036], [0.807, 3.582, 2.037], [3.584, 6.371, 2.0], [1.93, 4.685, 2.029], [6.342, 9.119, 2.042], [4.724, 7.488, 2.036], [1.928, 10.234, 2.017], [3.598, 0.842, 2.015], [6.372, 3.599, 2.017], [4.704, 1.916, 2.021], [0.053, 5.512, 5.704], [2.754, 8.278, 5.748], [11.068, 0.042, 5.766], [2.722, 2.808, 5.67], [5.536, 5.533, 5.727], [8.259, 8.3, 5.69], [5.549, 11.047, 5.722], [8.335, 2.739, 5.791], [1.366, 4.123, 7.134], [4.164, 6.919, 7.231], [1.4, 9.703, 7.072], [4.114, 1.388, 6.991], [6.938, 4.163, 7.072], [9.665, 6.897, 6.992], [6.908, 9.664, 7.18], [9.719, 1.397, 7.236], [2.73, 5.485, 8.621], [5.535, 8.307, 8.658], [2.77, 11.059, 8.373], [5.532, 2.777, 8.379], [8.278, 5.547, 8.374], [11.044, 8.327, 8.377], [8.338, 11.065, 8.65], [0.042, 2.759, 8.585], [4.226, 4.077, 9.969], [6.986, 6.84, 9.863], [4.081, 9.779, 9.856], [6.825, 1.442, 9.954], [9.632, 4.227, 9.867], [1.295, 6.989, 9.937], [9.777, 9.615, 9.933], [1.46, 1.286, 9.837], [6.068, 5.082, 11.138], [8.792, 7.79, 11.141], [4.988, 0.458, 11.133], [7.777, 3.324, 11.191], [10.524, 6.054, 11.138], [2.267, 8.878, 11.147], [0.509, 10.593, 11.087], [3.252, 2.182, 11.171], [5.722, 5.503, 12.526], [8.195, 2.98, 12.637], [2.668, 8.529, 12.597], [0.164, 11.012, 12.476], [2.822, 2.525, 12.613], [8.388, 8.139, 12.589], [5.343, 0.036, 12.517], [11.008, 5.498, 13.081]], "held_atoms": [0, 1, 2, 3, 4, 5, 6, 7, 8, 9, 10, 11, 12, 13, 14, 15, 16, 17, 18, 19, 20, 21, 22, 23, 24, 25, 26, 27, 28, 29, 30, 31], "kicked_atoms": [79], "direction_of_the_kick": [0, 0, 1], "moves_of_over_0.2_Å_by_the_end_of_the_trial_at_4.978_eV": {"Ge 60": [0.09, 0.06, 0.21], "Ge 61": [-0.05, -0.09, 0.2], "Si 68": [0.0, 0.02, 0.2], "Cl 79": [-0.29, 0.32, 2.93]}}, "run_times": ["r²SCAN relaxation in VASP (80 atoms): 400 s on 32 vCPUs (Intel Xeon).", "single point in VASP (r²SCAN), 7 runs (79 to 80 atoms): 68 to 360 s each on 32 vCPUs (AMD EPYC, Intel Xeon).", "single points of a free atom or molecule in VASP, in several spin states (r²SCAN) (1 atoms): 31 s on 16 vCPUs (AMD EPYC).", "a leg of a r²SCAN trajectory in VASP, 4 runs (80 atoms): 853 to 4,691 s each on 32 vCPUs (AMD EPYC, Intel Xeon).", "single points in VASP (r²SCAN, r²SCAN+rVV10, PBEsol, RPBE), 2 runs (79 to 80 atoms): 166 to 374 s each on 32 vCPUs (AMD EPYC).", "single points of a free atom or molecule in VASP, in several spin states (r²SCAN, r²SCAN+rVV10, PBEsol, RPBE) (1 atoms): 41 s on 16 vCPUs (AMD EPYC).", "r²SCAN single point in VASP, with Bader's charges by critic2 (80 atoms): 97 s on 32 vCPUs (AMD EPYC).", "single points in VASP (r²SCAN, HSE06), 2 runs (79 to 80 atoms): 808 to 1,068 s each on 32 vCPUs (AMD EPYC).", "single points of a free atom or molecule in VASP, in several spin states (r²SCAN, HSE06) (1 atoms): 42 s on 16 vCPUs (Intel Xeon)."]}